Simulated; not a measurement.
{"material": "amorphous SiO₂/largely crystalline HfO₂ with an oxide layer of 75% V and 25% Dy", "family": "dipole layers between amorphous silica and largely crystalline hafnia", "design": {"dopant": "V", "codopant": "Dy", "share": 25}, "added_cations_1e14_per_cm2": {"Dy": 1.81, "V": 5.44}, "method": "Learned potentials made this structure. NEP89 quenched the two films, and PET-MAD relaxed them, and then, with every mass set to 25 u, melted the middle of the stack at 5000 K, held it at 3200 K for 4.5 ps, cooled it to 1400 K in 9 ps and then to 100 K, and relaxed it. r²SCAN in our DFT code at 500 eV (PAW, Γ point, dipole correction) then relaxed it for up to 12 steps, towards 0.12 eV/Å. Atoms tagged 0 stayed where the potentials put them, and those tagged 2 moved as one body. The undoped stacks' and crystalline oxides' values were calculated beforehand in our DFT code, with the same PAW files. A threshold shift is the vacuum step of a blank, which is the same stack with a layer of HfO₂, less this stack's. The learned potential is poor for open 4f shells, so it melted Y in place of Dy, and only the DFT relaxation tells the two apart. There Dy is trivalent, with its 4f electrons held in the core, so their levels are left out of the gap.", "check_against_measurements": "This method missed its check: for six elements, differences between mean shifts were 0.32 V off, where 0.25 was allowed and predicting no change gives 0.44. That supports a large change's direction, and not its size. The other quantities are unchecked. Measured with Dy alone, in other stacks: about −0.25 V from a 1 nm cap, of which an unknown share reached the interface (Van Elshocht et al., Journal of Vacuum Science and Technology B 27, 209, 2009). No measured shift was compared for V.", "limits": "There is no silicon channel, gate metal or fixed charge, and the layer was put at the interface by hand. The potentials have no explicit long-range electrostatics. PET-MAD's energies favour large dipoles more than r²SCAN's do, so it probably exaggerates differences between layers. The slab's free faces can set its gap. The melt's height is fixed by an assumed volume for each oxide, which the added thickness mostly repeats.", "note": "This is one small glass. Its step scatters from glass to glass by 0.6 to 1.2 V, depending on the layer, so only the mean of many is a prediction. A state's shares are as our DFT code divides it among the atoms, and another division would give other shares.", "caution": "Some of these results are doubtful; see the notes after them.", "zero_of_the_shifts": "The blank only adds HfO₂ to HfO₂, which should shift nothing, yet its vacuum step lies 0.26 ± 0.05 V from that of the stack with no layer, for an unknown cause. So the zero of these shifts is unsure by about that much, and those from the blank were mostly more negative than the measured ones. This layer's mean shift is negative from the blank and positive from the stack with no layer, so the calculation doesn't show which way it moves a threshold.", "threshold_shift_of_all_cells_V": {"mean": -0.246, "standard_error": 0.07, "cells": 124, "mean_from_the_stack_with_no_layer": 0.017}, "r2SCAN": {"vacuum_step_hafnia_less_silica_eV": -1.781, "slab_gap_eV": 2.432, "highest_filled_state_shares": {"Si": 0.03, "O": 0.96, "Hf": 0.01, "V": 0.0, "Dy": 0.01}, "lowest_empty_state_shares": {"Si": 0.0, "O": 0.26, "Hf": 0.04, "V": 0.7, "Dy": 0.0}, "threshold_shift_V": -0.136, "largest_force_left_eV_per_angstrom": 0.112, "dopants": {"Dy": {"effective_coordination_number": 4.86, "oxygen_bond_angstrom": 2.256, "share_of_its_oxygens_on_Si": 0.18, "share_of_its_oxygens_on_Hf": 0.45}, "V": {"effective_coordination_number": 3.84, "oxygen_bond_angstrom": 1.715, "share_of_its_oxygens_on_Si": 0.09, "share_of_its_oxygens_on_Hf": 0.65}}, "Si_O_Si_bridges": 45, "oxygens_on_one_Si": 6, "O_O_bonds": 0}, "structure_from_the_learned_potentials": {"cell_angstrom": [10.5, 10.5, 30.0], "elements": "Si Si O O Si O Si O O O O O Si O O O Si O O O O Si O O Si O O O O O Si O O O O O O Si O O Si O O O Si O O O O O O Si O Si O O O Si O Si Si O Si Si Si Si Si O Si O Si O O O O Hf O Hf O O Hf O O Hf Hf Hf O Hf Hf O Hf O O O O O O O O Hf Hf O O O Hf Hf O Hf O O O O O Hf O O Hf Hf O O O Hf O O O O O Hf O O O Hf Hf O O O O Hf Hf Hf O O O O V V O O O V V O V V O O O O O Dy O O O Dy O O O O O O", "tags": "11101100101010010100111100111001100011101110011100100000011110100000011022212222111112112111122221212221221222112112221111211121112221221121212111111111111111111111111111", "positions_angstrom": [[8.94, 7.327, 11.659], [1.261, 3.704, 13.274], [9.499, 7.661, 10.132], [8.092, 8.083, 7.863], [0.16, 2.797, 9.201], [6.807, 7.112, 13.988], [3.524, 4.917, 7.889], [3.116, 3.634, 6.944], [1.962, 10.044, 10.51], [4.098, 6.416, 5.397], [4.04, 3.271, 11.467], [0.769, 2.7, 5.968], [1.69, 9.731, 12.083], [2.774, 8.664, 6.367], [2.64, 6.227, 7.53], [7.623, 1.242, 9.767], [5.498, 5.743, 6.029], [10.279, 4.212, 9.977], [1.29, 6.825, 5.441], [4.812, 10.078, 5.961], [3.982, 8.402, 10.291], [3.251, 4.647, 11.096], [0.427, 4.741, 14.133], [4.239, 0.512, 10.873], [6.309, 0.128, 6.155], [5.06, 5.32, 7.536], [4.951, 8.262, 12.666], [1.915, 4.481, 11.983], [3.204, 4.658, 9.466], [6.863, 2.955, 7.598], [2.055, 2.389, 6.924], [5.251, 2.267, 9.369], [2.297, 8.215, 12.314], [10.346, 6.828, 7.782], [1.585, 2.335, 8.482], [8.13, 5.674, 8.876], [0.147, 10.266, 12.206], [7.589, 2.052, 11.165], [6.156, 1.91, 11.876], [6.619, 6.899, 5.973], [10.202, 1.285, 11.839], [10.33, 1.605, 10.245], [7.524, 8.154, 11.74], [3.594, 10.123, 8.396], [2.75, 7.057, 6.136], [8.682, 5.717, 11.519], [7.79, 3.565, 10.643], [6.837, 9.813, 13.693], [6.418, 1.572, 5.396], [9.166, 7.465, 5.541], [8.615, 1.426, 12.25], [3.431, 10.082, 6.79], [10.021, 4.987, 6.031], [7.791, 7.989, 6.256], [2.642, 0.963, 6.426], [6.151, 4.342, 5.422], [6.517, 0.387, 7.74], [3.767, 7.686, 11.742], [9.844, 7.529, 12.963], [3.477, 9.905, 9.963], [4.844, 2.001, 10.92], [9.66, 3.036, 7.951], [8.737, 4.789, 10.203], [9.029, 7.041, 8.702], [10.364, 6.546, 6.171], [6.956, 3.012, 5.965], [6.589, 1.735, 8.626], [8.534, 3.008, 5.569], [9.867, 3.431, 6.376], [0.426, 2.465, 12.619], [6.534, 8.366, 13.006], [7.341, 9.453, 5.703], [5.962, 7.369, 24.598], [8.355, 9.118, 22.591], [3.155, 0.368, 24.546], [7.238, 0.835, 14.83], [5.633, 2.119, 22.787], [9.772, 0.365, 23.076], [5.962, 0.369, 24.598], [3.105, 9.12, 22.589], [6.951, 6.396, 15.758], [1.937, 4.6, 19.841], [8.829, 2.4, 15.31], [8.473, 4.146, 17.825], [0.196, 5.746, 19.981], [7.106, 9.118, 24.176], [9.727, 7.389, 20.919], [9.176, 2.208, 20.211], [4.52, 7.369, 23.071], [10.384, 4.315, 18.406], [2.895, 8.935, 20.497], [0.806, 9.193, 16.701], [4.134, 9.191, 18.894], [5.633, 5.618, 22.786], [3.104, 2.12, 22.589], [0.713, 0.366, 24.602], [3.104, 5.622, 22.589], [2.501, 0.17, 13.154], [8.403, 3.87, 24.55], [1.52, 3.062, 18.451], [1.858, 5.616, 24.176], [5.962, 3.87, 24.6], [0.383, 9.117, 22.788], [8.507, 5.208, 16.096], [7.107, 5.618, 24.176], [1.858, 2.116, 24.176], [7.012, 7.461, 20.706], [7.107, 2.118, 24.177], [0.712, 3.867, 24.604], [3.153, 3.869, 24.544], [9.742, 4.137, 21.002], [4.348, 3.72, 20.943], [8.354, 2.12, 22.592], [7.412, 5.402, 20.584], [9.138, 0.299, 20.892], [3.154, 7.369, 24.547], [9.77, 7.366, 23.076], [4.521, 3.87, 23.072], [3.112, 1.87, 19.1], [1.4, 9.588, 19.304], [7.638, 3.544, 19.698], [3.548, 5.635, 20.38], [0.382, 5.617, 22.79], [4.189, 2.722, 16.862], [8.998, 2.013, 17.972], [4.359, 7.52, 20.945], [0.382, 2.117, 22.791], [8.417, 8.916, 20.473], [0.524, 2.02, 19.762], [0.792, 6.864, 18.142], [0.714, 7.366, 24.601], [1.859, 9.115, 24.175], [9.77, 3.866, 23.077], [6.928, 9.343, 19.073], [8.403, 7.369, 24.551], [8.404, 0.367, 24.549], [9.322, 9.007, 18.539], [5.571, 7.726, 19.174], [4.522, 0.37, 23.073], [7.729, 9.147, 17.156], [5.632, 9.12, 22.786], [4.038, 0.31, 21.032], [8.354, 5.621, 22.591], [1.92, 7.076, 20.527], [9.759, 1.52, 16.361], [5.467, 3.396, 16.035], [8.804, 0.022, 16.057], [8.554, 5.874, 19.052], [5.915, 2.296, 14.735], [4.263, 1.965, 20.354], [2.103, 1.094, 14.611], [0.81, 2.172, 16.826], [0.509, 8.681, 18.166], [2.315, 6.22, 17.242], [5.374, 5.08, 15.651], [2.19, 4.597, 17.061], [2.339, 2.819, 14.203], [3.876, 6.078, 11.576], [3.08, 0.496, 15.844], [4.458, 0.572, 17.57], [2.034, 6.895, 15.762], [5.611, 5.652, 19.687], [8.555, 7.784, 15.989], [10.298, 6.629, 14.831], [6.3, 0.008, 16.423], [0.503, 0.751, 14.901], [5.578, 1.654, 19.45], [6.257, 7.595, 17.24], [6.736, 3.292, 17.118], [3.639, 6.56, 18.378]]}, "structure_after_r2SCAN": {"cell_angstrom": [10.5, 10.5, 30.0], "elements": "Si Si O O Si O Si O O O O O Si O O O Si O O O O Si O O Si O O O O O Si O O O O O O Si O O Si O O O Si O O O O O O Si O Si O O O Si O Si Si O Si Si Si Si Si O Si O Si O O O O Hf O Hf O O Hf O O Hf Hf Hf O Hf Hf O Hf O O O O O O O O Hf Hf O O O Hf Hf O Hf O O O O O Hf O O Hf Hf O O O Hf O O O O O Hf O O O Hf Hf O O O O Hf Hf Hf O O O O V V O O O V V O V V O O O O O Dy O O O Dy O O O O O O", "tags": "11101100101010010100111100111001100011101110011100100000011110100000011022212222111112112111122221212221221222112112221111211121112221221121212111111111111111111111111111", "positions_angstrom": [[8.954, 7.318, 11.627], [1.286, 3.643, 13.216], [9.525, 7.658, 10.119], [8.092, 8.083, 7.863], [0.159, 2.785, 9.192], [6.781, 7.06, 13.882], [3.524, 4.917, 7.889], [3.116, 3.634, 6.944], [1.959, 10.006, 10.479], [4.098, 6.416, 5.397], [4.07, 3.247, 11.467], [0.769, 2.7, 5.968], [1.673, 9.674, 12.039], [2.774, 8.664, 6.367], [2.64, 6.227, 7.53], [7.642, 1.256, 9.754], [5.498, 5.743, 6.029], [10.272, 4.186, 9.988], [1.29, 6.825, 5.441], [4.812, 10.078, 5.961], [3.959, 8.353, 10.253], [3.271, 4.61, 11.079], [0.469, 4.682, 14.085], [4.242, 0.47, 10.868], [6.309, 0.128, 6.155], [5.06, 5.32, 7.536], [4.942, 8.261, 12.606], [1.913, 4.41, 11.917], [3.221, 4.638, 9.459], [6.863, 2.955, 7.598], [2.055, 2.389, 6.924], [5.251, 2.244, 9.375], [2.284, 8.165, 12.281], [10.346, 6.828, 7.782], [1.585, 2.335, 8.482], [8.13, 5.674, 8.876], [0.136, 10.217, 12.165], [7.595, 2.047, 11.158], [6.166, 1.861, 11.866], [6.619, 6.899, 5.973], [10.202, 1.242, 11.799], [10.327, 1.575, 10.216], [7.531, 8.134, 11.675], [3.594, 10.123, 8.396], [2.75, 7.057, 6.136], [8.688, 5.714, 11.504], [7.78, 3.568, 10.673], [6.853, 9.771, 13.615], [6.418, 1.572, 5.396], [9.166, 7.465, 5.541], [8.623, 1.404, 12.236], [3.431, 10.082, 6.79], [10.021, 4.987, 6.031], [7.791, 7.989, 6.256], [2.642, 0.963, 6.426], [6.151, 4.342, 5.422], [6.517, 0.387, 7.74], [3.755, 7.645, 11.707], [9.87, 7.52, 12.922], [3.478, 9.869, 9.949], [4.846, 1.959, 10.919], [9.66, 3.036, 7.951], [8.733, 4.778, 10.195], [9.029, 7.041, 8.702], [10.364, 6.546, 6.171], [6.956, 3.012, 5.965], [6.589, 1.735, 8.626], [8.534, 3.008, 5.569], [9.867, 3.431, 6.376], [0.448, 2.394, 12.592], [6.528, 8.335, 12.927], [7.341, 9.453, 5.703], [6.053, 7.274, 24.427], [8.445, 9.023, 22.42], [3.245, 0.273, 24.375], [7.277, 0.812, 14.706], [5.724, 2.024, 22.616], [9.862, 0.27, 22.905], [6.052, 0.274, 24.428], [3.196, 9.024, 22.418], [7.005, 6.339, 15.63], [2.056, 4.508, 19.656], [8.894, 2.378, 15.167], [8.583, 4.081, 17.664], [0.307, 5.65, 19.812], [7.196, 9.023, 24.005], [9.821, 7.296, 20.743], [9.308, 2.123, 20.013], [4.611, 7.274, 22.901], [10.498, 4.237, 18.237], [2.989, 8.861, 20.333], [0.892, 9.127, 16.555], [4.226, 9.128, 18.739], [5.724, 5.523, 22.615], [3.195, 2.025, 22.418], [0.803, 0.27, 24.431], [3.195, 5.527, 22.418], [2.52, 0.113, 13.09], [8.493, 3.774, 24.379], [1.66, 2.994, 18.254], [1.948, 5.52, 24.006], [6.052, 3.774, 24.429], [0.473, 9.022, 22.618], [8.578, 5.17, 15.954], [7.198, 5.523, 24.006], [1.948, 2.021, 24.005], [7.112, 7.381, 20.552], [7.197, 2.022, 24.006], [0.803, 3.771, 24.433], [3.244, 3.773, 24.374], [9.876, 4.047, 20.834], [4.451, 3.629, 20.766], [8.445, 2.024, 22.421], [7.507, 5.331, 20.416], [9.266, 0.214, 20.717], [3.245, 7.274, 24.377], [9.86, 7.271, 22.906], [4.612, 3.774, 22.901], [3.195, 1.75, 18.976], [1.486, 9.509, 19.162], [7.756, 3.482, 19.555], [3.658, 5.552, 20.184], [0.473, 5.521, 22.619], [4.228, 2.693, 16.805], [9.079, 1.939, 17.82], [4.448, 7.439, 20.773], [0.472, 2.022, 22.62], [8.515, 8.837, 20.307], [0.648, 1.954, 19.553], [0.879, 6.789, 17.952], [0.804, 7.271, 24.43], [1.949, 9.02, 24.004], [9.861, 3.771, 22.906], [7.019, 9.29, 18.934], [8.494, 7.274, 24.38], [8.494, 0.272, 24.378], [9.408, 8.916, 18.367], [5.669, 7.669, 19.027], [4.612, 0.275, 22.902], [7.803, 9.096, 17.006], [5.723, 9.024, 22.615], [4.168, 0.214, 20.86], [8.445, 5.525, 22.42], [2.026, 6.98, 20.331], [9.837, 1.472, 16.183], [5.506, 3.36, 15.959], [8.855, -0.015, 15.914], [8.647, 5.8, 18.873], [5.938, 2.259, 14.658], [4.371, 1.877, 20.199], [2.138, 1.042, 14.534], [0.88, 2.129, 16.652], [0.598, 8.602, 18.018], [2.417, 6.184, 17.046], [5.404, 5.035, 15.57], [2.242, 4.569, 16.857], [2.38, 2.763, 14.129], [3.878, 6.037, 11.586], [3.122, 0.454, 15.762], [4.551, 0.495, 17.44], [2.139, 6.892, 15.583], [5.713, 5.581, 19.502], [8.592, 7.74, 15.825], [10.357, 6.587, 14.762], [6.368, -0.048, 16.294], [0.528, 0.668, 14.8], [5.67, 1.581, 19.265], [6.338, 7.543, 17.103], [6.808, 3.237, 17.006], [3.734, 6.502, 18.198]]}, "notes_on_the_results": {"known_limit": "Where our DFT code holds a lanthanide's 4f shell in the core, it uses pslibrary's PAW files with an added f projector. That projector was set by agreement with VASP, so a repeat in VASP isn't wholly independent. "}, "run_times": ["melt and quench of 2 cells with the learned potential PET-MAD, 64 runs (170 atoms): 2,067 to 5,485 s each on 4 vCPUs (AMD EPYC, Intel Xeon).", "r²SCAN relaxation in our DFT code, 127 runs (170 atoms): 118 to 1,572 s each on 16 vCPUs (AMD EPYC, Intel Xeon).", "HSE06 single point in our DFT code, 4 runs (170 atoms): 917 to 1,765 s each on 16 vCPUs (AMD EPYC, Intel Xeon)."]}